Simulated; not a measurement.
{"formula": "Ni3Te2", "space_group": "C2/m", "property": "plasma frequency and Fermi velocity", "method": {"name": "r²SCAN+rVV10", "program": "The DFT code and BoltzTraP2 26.3.1", "known_error": "In our tests on 28 metals, its plasma frequencies missed the measured ones by 13% in the median and were mostly too high, most of all in the magnets Fe and FeSn, at 1.7 and 2.6 times the measured."}, "notes": ["BoltzTraP2 interpolated the bands from 621 irreducible k-points. The sums over the Fermi surface are at 300 K, without spin–orbit coupling. The plasma frequency is Drude's, unscreened. All electrons are taken to have one mean free path λ, which isn't calculated. Correlations that make electrons heavier are left out."], "caution": "The crystal's structure or ground state is in some doubt; see the notes after the results.", "structure": {"cell": {"a": 6.793, "b": 3.979, "c": 7.008, "beta": 108.18}, "sites": [["Ni", "2a", 0, 0, 0], ["Ni", "4i", 0.3762, 0, 0.1234], ["Te", "4i", 0.2395, 0, 0.726]], "relaxed_in": "r²SCAN+rVV10", "starting_structure": "a calculated one from the Alexandria database"}, "values": {"plasma_frequency_eV": 4.66, "rms_fermi_velocity_1e5_m_per_s": 4.5, "resistivity_times_mean_free_path_1e-16_ohm_m2": 10.5, "lowest_plasma_frequency_eV": 3.43, "highest_plasma_frequency_eV": 5.19, "resistivity_times_mean_free_path_along_best_axis_1e-16_ohm_m2": 8.61, "resistivity_times_mean_free_path_along_worst_axis_1e-16_ohm_m2": 17.9}, "ground_state": {"method": "r²SCAN+rVV10", "program": "dft", "energy_above_hull_meV_per_atom": 26, "magnetic_order": "none"}, "notes_on_the_results": {"notes": ["The plasma frequency is 5.19 eV along b, 5.14 along a and 3.43 normal to the ab plane, with a root mean square of 4.66. On their own k-mesh, these sums have 0.74 states per eV and atom at the Fermi level.", "The resistivity times λ is 8.61 × 10⁻¹⁶ Ω m² along b, 8.71 along a and 17.9 normal to the ab plane, with a harmonic mean of 10.5.", "The remaining notes are on the crystal's structure and ground state.", "The crystal's relaxation began in space group P-3m1 with 5 atoms in the primitive cell, and didn't keep that symmetry.", "The crystal lies 26 meV per atom above another structure of this formula, one built by analogy with a form of Ni₃Se₂, in space group R32.", "Another structure of this formula, a measured one (COD 1533591) in space group P2_1/m, lies 17 meV per atom below the crystal."]}, "run_times": {"this_property": ["r²SCAN+rVV10 single point with band energies, 3 runs (5 atoms, 500 k-points): from 5 s (bands at 209 k-points) to 8 s (bands at 621 k-points) on 16 vCPUs, summing to 19 s.", "BoltzTraP2, band interpolation and Boltzmann transport, 2 runs (5 atoms, 5 bands): 4 s (209 irreducible k-points) and 5 s (621 irreducible k-points) on 4 vCPUs (Intel Xeon).", "Together these used 5.7 vCPU-minutes."]}}